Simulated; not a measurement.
{"formula": "MgCu2", "space_group": "Fd-3m", "property": "the elastic constants, and the bulk, shear and Young's moduli", "method": {"name": "small strains, starting from the crystal as relaxed in r²SCAN+D4", "program": "our DFT code", "run_in": "r²SCAN+D4", "as_run": ["The strained cells have a Gaussian smearing of 0.1 eV, on a k-mesh whose supercell is about 100 Å across.", "Our DFT code strained the relaxed crystal, in r²SCAN+D4."], "in_general": "The cell is strained slightly along each independent direction, its atoms are relaxed, and the elastic constants are read from the stresses, in the ground state's own method and magnetic order. The moduli are Hill's means for a dense polycrystal at 0 K. They say how a perfect crystal gives at first, and nothing of when it yields or breaks. Our DFT code, VASP or ABINIT gives the forces and stresses, and our own scripts fit the constants to them. Outside our DFT code they also relax the atoms, and they correct VASP's stress for its cutoff."}, "notes": ["Our DFT code strained the relaxed crystal, in r²SCAN+D4."], "structure": {"origin_choice": 2, "cell": {"a": 6.931}, "sites": [["Mg", "8a", 0.125, 0.125, 0.125], ["Cu", "16d", 0.5, 0.5, 0.5]], "relaxed_in": "r²SCAN+D4", "starting_structure": "a measured one from the Crystallography Open Database"}, "values": {"bulk_modulus_in_GPa": 107, "shear_modulus_in_GPa": 43, "Young's_modulus_in_GPa": 113}, "notes_on_the_results": {"notes": ["Elastic constants in GPa (atoms relaxed under strains of about 2%): C₁₁ = 152, C₁₂ = 85.3, C₄₄ = 50.3.", "A polycrystal, by Hill's mean: bulk modulus 107 GPa, shear modulus 42.6 GPa, Young's modulus 113 GPa, Poisson's ratio 0.32.", "The strained cells have a Gaussian smearing of 0.1 eV, on a k-mesh whose supercell is about 100 Å across. A Gaussian smearing of 0.1 eV, as here, can hide a softness that comes from flat bands at the Fermi level, and this calculation tests neither that width nor its k-mesh.", "A scan of these strained cells with the program dftd4 found no sharp step in D4."]}, "run_times": {"this_calculation": ["Our DFT code, r²SCAN+D4 relaxation in a fixed cell for the elastic constants, 2 runs (6 atoms, 21×21×21 k-mesh): 2.6 min (3 steps) and 3.1 min (2 steps) on 16 vCPUs (Intel Xeon).", "Our DFT code, r²SCAN+D4 relaxation in a fixed cell for the elastic constants (6 atoms, 21×21×21 k-mesh, 1 step): 62 s on 4 vCPUs (Intel Xeon).", "dftd4, D4 dispersion coefficients under strain for the elastic constants (6 atoms): 2 s on 4 vCPUs (AMD EPYC).", "Together these used 95 vCPU-minutes."]}}